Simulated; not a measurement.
{"formula": "SrCuMg(PO4)2", "space_group": "P-1", "property": "orbital make-up of the electronic states", "method": {"name": "r²SCAN+U (U = 3 eV on Cu), with Löwdin's projections of the states", "program": "our DFT code", "known_error": "In our tests on eleven compounds of Cr to Ni, VASP's U, which acts on other orbitals than our DFT code's, gave the d states 1 to 9 points more of the valence edge, in one made the lowest empty state another band's, and moved the d states' centre up by up to 0.4 eV and the anion's p down by up to 0.6 in the five where those were compared, while another choice of orbitals often changes a share by 10 to 60% of itself."}, "notes": ["Our DFT code projects the states on free atoms' orbitals, made orthogonal by Löwdin's method, and our own script averages over energy, so counts and shares are approximate.", "A shell's centre is the mean energy of the middle 80% of its filled states, over all its element's atoms, and its marks are the means around their 10% and 90% points. Its count includes its share of the bonds, so a formally empty shell has one too.", "What a shell has below the lowest energy that is counted, as in the 2s bands of N, O and F, is left out, so its count can be short.", "Energies are from the valence-band top, and states are counted down to −12 eV. A shell may have gaps between its marks, so its centre is a mean and needn't be a level. Weight in a distant band can pull a mark far out, and the centre too.", "The U lowers the filled states of the shell that it acts on and raises the empty ones, so these figures depend on its size.", "The shares of the highest filled and the lowest empty state are means over any states that are degenerate with them. Those within 0.3 eV can differ, since a flatter band nearby can outweigh that state.", "The rest of the states lies in shells that aren't named, such as most elements' outer s, or in no orbital, as between the atoms. Most metals' empty p shells aren't projected on, so their neighbours' counts and shares take in part of that weight.", "The empty d shell of Sr is projected on for the shares, and not for the counts.", "The d shell of Sr is wide enough to take in part of the neighbours' states, so its weight in the filled states can be too high.", "The remaining notes are on the crystal's structure and ground state.", "In our tests on ten oxides and oxychlorides of divalent Cu, the gap in r²SCAN with a U missed measured ones by 0.4 eV on average, and was from 1.0 too narrow to 0.4 too wide.", "r²SCAN+U can choose the wrong magnetic order, or give one to a crystal that really has none."], "caution": "The crystal's structure or ground state is in some doubt; see the notes after the results.", "structure": {"cell": {"a": 5.601, "b": 6.6, "c": 9.1, "alpha": 109.29, "beta": 101.63, "gamma": 99.32}, "sites": [["Sr", "2i", 0.2355, 0.2005, 0.4388], ["Cu", "2i", 0.142, 0.8546, 0.0471], ["Mg", "2i", 0.4987, 0.4184, 0.1502], ["P", "2i", 0.1095, 0.5732, 0.2561], ["P", "2i", 0.3426, 0.0274, 0.7994], ["O", "2i", 0.118, 0.4037, 0.092], ["O", "2i", 0.1219, 0.9359, 0.857], ["O", "2i", 0.1396, 0.481, 0.7024], ["O", "2i", 0.1531, 0.8047, 0.2495], ["O", "2i", 0.2473, 0.9878, 0.6218], ["O", "2i", 0.3413, 0.5549, 0.3725], ["O", "2i", 0.4503, 0.1032, 0.1753], ["O", "2i", 0.4618, 0.2761, 0.9065]], "relaxed_in": "r²SCAN+U (U = 3 eV on Cu)", "starting_structure": "a calculated one from the Materials Project"}, "values": {"filled_shells": {"Cu 3d": {"electrons_per_atom": 9.2, "centre_eV": -3.09, "lower_mark_eV": -5.5, "upper_mark_eV": -1.1}, "P 3p": {"electrons_per_atom": 1.0, "centre_eV": -5.15, "lower_mark_eV": -6.3, "upper_mark_eV": -2.6}, "O 2p": {"electrons_per_atom": 5.1, "centre_eV": -2.9, "lower_mark_eV": -6.3, "upper_mark_eV": -0.5}}, "shares_within_0.3_eV_of_the_valence_band_top_percent": {"O 2p": 78, "Cu 3d": 18, "Sr 4d": 1, "the rest": 3}, "shares_within_0.3_eV_of_the_conduction_band_bottom_percent": {"Cu 3d": 69, "O 2p": 24, "P 3p": 1, "the rest": 5}, "shares_of_the_highest_filled_state_percent": {"O 2p": 76, "Cu 3d": 21, "the rest": 2}, "shares_of_the_lowest_empty_state_percent": {"Cu 3d": 70, "O 2p": 23, "P 3p": 1, "the rest": 6}}, "ground_state": {"method": "r²SCAN+U", "program": "our DFT code", "energy_above_hull_meV_per_atom": 4, "magnetic_order": "antiferromagnetic"}, "notes_on_the_results": {"notes": ["The remaining notes are on the crystal's structure and ground state.", "The electrons with a U may settle in several states, and this is the lowest that a search found in this cell."]}, "run_times": {"this_property": ["Our DFT code, r²SCAN+U single point with density of states, 2 runs (26 atoms, 60 k-points, 693-point k-mesh for the density of states, spin-polarised): 8.7 to 11 min each on 16 vCPUs (AMD EPYC).", "Of these, the runs added for the analysis of the shells (methods run: r²SCAN+U) used 2.3 vCPU-hours.", "Of these, the runs added for the analysis of the band edges (methods run: r²SCAN+U) used 2.9 vCPU-hours.", "A calculation may also rest on runs that weren't added for it."]}}